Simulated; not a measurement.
{"formula": "Fe5Co2", "space_group": "C2/m", "property": "magnetic ground state among collinear orders", "method": {"name": "r²SCAN", "program": "dft", "known_error": "On metals of V to Ni other than oxides and halides in our tests, it told rightly whether a magnet has a net moment or is an antiferromagnet in 82 of 96, made strong magnets' net moments 14% too large on average, and gave moments to 13 of 22 that have no magnetic order. Its competing phases and elements may have used any of our builds. Put on one zero, their energies agreed within 0.13 meV per atom in nine of ten, but about one magnetic run in fifty ended in another state."}, "notes": ["The moments are spins alone, and a site's is that within a sphere whose radius is about 0.4 of its atom's shortest bond.", "A label such as Fe1 counts that element's sites, in the structure's order.", "Moments that are too large can reverse the polarisation's sign, as they do in iron.", "r²SCAN puts the magnetic metals Cr, Fe and Co too low in energy beside many of their compounds, so one that has been made can seem unstable, most of all where that element is among its competing phases.", "In our tests r²SCAN made most magnetic metals' net moments too large, a few by over half. A weak moment can be several times too large, and even a large one may not be real."], "caution": "Some of these results are doubtful; see the notes after them.", "values": {"magnetic_order": "ferromagnetic", "kind_of_order_is_decided_in_this_method": true, "net_moment_μB_per_formula_unit": 17.11, "magnetisation_T": 2.48, "site_moments_μB": {"Fe1": 2.86, "Fe2": 2.82, "Fe3": 2.82, "Co": 1.98}, "spin_polarisation_at_fermi_level_percent": -32, "list_of_orders": [{"order": "parallel spins", "energy_meV_per_magnetic_atom": 0}, {"order": "spins opposed in none of the Co–Fe3 pairs at 2.44 Å, none of the Co–Co pairs at 2.44 Å, none of the Co–Fe2 pairs at 2.44 Å, none of the Co–Fe1 pairs at 2.45 Å and all of the Fe2–Fe2 pairs at 2.48 Å", "energy_meV_per_magnetic_atom": 172}, {"order": "spins opposed in none of the Co–Fe3 pairs at 2.44 Å, none of the Co–Co pairs at 2.44 Å, none of the Co–Fe2 pairs at 2.44 Å, all of the Co–Fe1 pairs at 2.45 Å and none of the Fe2–Fe2 pairs at 2.48 Å", "energy_meV_per_magnetic_atom": 230}, {"order": "spins opposed in all of the Co–Fe3 pairs at 2.44 Å, all of the Co–Co pairs at 2.44 Å, none of the Co–Fe2 pairs at 2.44 Å, none of the Co–Fe1 pairs at 2.45 Å and all of the Fe2–Fe2 pairs at 2.48 Å", "energy_meV_per_magnetic_atom": 244}, {"order": "Co opposed to Fe (spins opposed in all of the Co–Fe3 pairs at 2.44 Å, none of the Co–Co pairs at 2.44 Å, all of the Co–Fe2 pairs at 2.44 Å, all of the Co–Fe1 pairs at 2.45 Å and none of the Fe2–Fe2 pairs at 2.48 Å) (1.3 μB on Co)", "energy_meV_per_magnetic_atom": 363}]}, "structure": {"cell": {"a": 8.995, "b": 2.836, "c": 6.362, "beta": 98.18}, "sites": [["Fe", "2a", 0, 0, 0], ["Fe", "4i", 0.143, 0, 0.4232], ["Fe", "4i", 0.425, 0, 0.2849], ["Co", "4i", 0.2862, 0, 0.8594]], "relaxed_in": "r²SCAN", "starting_structure": "a calculated one from the Alexandria database"}, "ground_state": {"method": "r²SCAN", "program": "dft", "energy_above_hull_meV_per_atom": 29}, "notes_on_the_results": {"notes": ["By their coarse meshes of k-points, the list's energies can be several meV off.", "The polarisation is averaged over about 0.1 eV, and is negative since it favours the minority spin.", "The crystal lies 29 meV per atom above another structure of this formula, one from Alexandria in space group R-3m.", "This is the lowest state found from 37 collinear starts. The list's distances and energies, per Fe or Co atom, are from rougher runs with fewer k-points, on the structure relaxed from parallel spins. With the two compared states relaxed and with the full k-points, the best other state lies 163 meV per Fe or Co atom higher. The list leaves out further states, from +286 up."]}}